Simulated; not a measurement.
{"material": "ZrO2 with Zn on 3.12% of the cation sites and compensating vacancies on 1.56% of the O sites, as a (001) film at 0% biaxial strain", "series": ["ZrO2 with 1 X on cation sites and 1 anion vacancy, in a cell of 32 formula units, as a (001) film at 0% strain: the element X changes", "ZrO2 with 1 Zn on cation sites and 1 anion vacancy, in a cell of 32 formula units, as a (001) film: the strain changes"], "method": "Plane-wave PAW DFT in our DFT code, with static nuclei, in a neutral periodic cell of 32 formula units, Zr31ZnO63. Structures were searched with the learned potential PET-MAD, which also proposed the steps, and relaxed on r²SCAN+rVV10's forces at the k-point (¼, ¼, ¼). Values in r²SCAN, PBEsol and LDA are each relaxed again in that functional, on its own lattice, and HSE06's are single points on the r²SCAN+rVV10 structures. Energies, gaps and charges are taken on four k-points that include Γ, after a search for lower electronic states, which also tries spin in the main method, and in the others if the gap is narrow. A gap is between the last filled and the first empty level there, a defect's included. The smooth cutoff is centred at 570 eV, or 510 eV in HSE06. The film is a bulk cell with no surfaces, whose plane is held at this strain from the same composition's stress-free polar phase (positive is tensile). It can stretch and shear out of that plane. The polar phase's long axis is a, its polar and spacer layers alternate along b, and its polar axis is c. Space groups are those of the pure oxides. The starting state was tested for a plateau by relaxing its atoms further, towards 0.001 eV/Å, and then its cell if they moved, and any fall of over 0.5 meV per formula unit was kept. The reversed states and any minimum on a route weren't tested so. The cations are in one fixed quasi-random arrangement. Coordinations are Hoppe's effective ones, with their weighted bond lengths. The dopants' and vacancies' sites aren't searched again in the reversed state, so it can differ in energy. Uniform reversal is a climbing elastic band on which the rows of anions along c are held in step, as is the ions' net shift along a and b. The atoms are otherwise free. A barrier is its top over the starting state. That top wasn't tested for a second unstable direction, so a lower way may lie beside it. The polarisation is half the charge that a reversal moves along c, by Berry phases. Those phases, and the images' and the reversed state's energies, are at (¼, ¼, ¼). The steepest slope is the field along c at which the band's own path would run downhill throughout. Nothing is relaxed in a field, so it only estimates the intrinsic coercive field. Real films switch by nuclei and moving walls, at lower fields. The free path holds no atoms, and its barrier depends on the cell's size. It was searched with PET-MAD, on which its way between the saddles rests. The other methods have only the saddle that is highest in the main one.", "known_errors": ["The checks against measurements give mean differences, for r²SCAN+rVV10 unless another method is named. Our marks were set beforehand. A value's is in brackets, and changes between compositions or stresses have to be within 50% of their size, with 80% going the right way.", "The polarisation by the tetragonal route, against spontaneous ones inferred from Y-doped HfO2 films: 12% off on 3 values (mark 20%). This met our marks.", "That polarisation, against √3 times the remanent one of (111) HfO2 films with Ce, Y or Zr: 2.1 times as large on 5 values (mark 20%); the changes are 46% off; 2 of 2 go the right way. This missed our marks. A remanent value counts only the part of a film that is polar and switches.", "The steepest slope of a uniform reversal's energy against its polarisation, on the route where it's least, against the coercive fields along c of (111) HfO2 films with Ce, Y or Zr: 7.7 times as large on 5 values (mark 50%). This missed our marks. Films switch by nuclei and moving walls.", "Barriers have no measured values. Other dopants weren't checked, nor the effects of vacancies or strain.", "VASP's r²SCAN+rVV10 differs by 4% on 22 barriers (of 74 meV per formula unit on average).", "In undoped crystals, on 24 barriers (of 106 meV per formula unit on average), the differences from the RPA are 5% for r²SCAN+rVV10, 7% for r²SCAN, 5% for PBEsol, 9% for LDA and 12% for HSE06.", "The free path is searched twice, the second time harder, and the lower sound one is kept. ", "Our DFT code warns that the Berry phases' mesh is coarse, but 2×2×4 k-points changed 15 polarisations by 0.3% at most.", "Another quasi-random arrangement of the dopants changed 48 uniform barriers by 11% on average, and 37 meV per formula unit at most."], "starting_state": {"r²SCAN+rVV10": {"a_b_c_A": [5.264, 5.058, 5.095], "volume_per_cation_site_A3": 33.91, "by_element": {"Zn": {"coordination": 5.0, "bond_A": 2.084, "bader_charge_e": 1.36}, "Zr": {"coordination": 6.7, "bond_A": 2.142, "bader_charge_e": 2.69}, "O": {"coordination": 3.4, "bond_A": 2.14, "bader_charge_e": -1.34}}, "mean_anion_shifts_from_fluorite_A": {"tetragonal_along_a": 0.349, "polar_along_c": 0.272, "antipolar_along_c": 0.272}, "mean_stress_in_the_plane_GPa": 0.0}, "gap_eV": {"r²SCAN+rVV10": 3.86, "HSE06": 5.04}}, "uniform_reversal": {"by the tetragonal structure": {"motion": "The threefold oxygens go back through their fluorite sites, and the same layers end polar.", "barrier_meV_per_formula_unit": {"r²SCAN+rVV10": 30.5, "r²SCAN": 29.8, "PBEsol": 30.0, "LDA": 26.9, "HSE06": 29.8}, "polarisation_uC_per_cm2": {"r²SCAN+rVV10": 49.1, "r²SCAN": 47.1, "PBEsol": 49.8, "LDA": 51.5}, "steepest_slope_as_a_field_there_and_back_MV_per_cm": {"r²SCAN+rVV10": [8.3, 6.7], "r²SCAN": [8.0, 6.3], "PBEsol": [8.2, 6.7], "LDA": [7.8, 6.5]}, "reversed_state's_energy_meV_per_formula_unit": {"r²SCAN+rVV10": 7.7, "r²SCAN": 7.8, "PBEsol": 7.0, "LDA": 6.9}, "r²SCAN+rVV10": {"tetragonal_minimum": "yes", "anions'_mean_travel_against_the_cations_A": 0.536, "effective_charge_of_an_anion_over_that_travel_e": -1.97, "images": {"charge_switched_uC_per_cm2": [0.0, 6.4, 13.0, 20.0, 26.7, 37.1, 48.1, 60.5, 72.6, 78.4, 84.7, 91.6, 98.2], "energy_meV_per_formula_unit": [0.0, 5.3, 16.6, 26.3, 29.2, 23.5, 18.1, 24.2, 30.4, 28.5, 22.0, 12.5, 7.7], "largest_force_left_eV_per_A": 0.03}}, "top": {"r²SCAN+rVV10": {"a_b_c_A": [5.264, 5.058, 5.097], "angles_deg": [90.0, 89.8, 90.0], "volume_per_cation_site_A3": 33.93, "by_element": {"Zn": {"coordination": 4.5, "bond_A": 2.053, "bader_charge_e": 1.37}, "Zr": {"coordination": 6.3, "bond_A": 2.134, "bader_charge_e": 2.69}, "O": {"coordination": 3.2, "bond_A": 2.133, "bader_charge_e": -1.35}}, "mean_anion_shifts_from_fluorite_A": {"tetragonal_along_a": 0.304, "polar_along_c": -0.119, "antipolar_along_c": -0.101}, "mean_stress_in_the_plane_GPa": -0.3}, "gap_eV": {"r²SCAN+rVV10": 4.23, "HSE06": 5.37}}}, "with the layers changing roles": {"motion": "The spacer layers turn polar as the polar ones turn into spacers. Halfway is the Pbcn structure, or the tetragonal one where the antipolar shift vanishes.", "barrier_meV_per_formula_unit": {"r²SCAN+rVV10": 39.2, "r²SCAN": 36.0, "PBEsol": 37.5, "LDA": 37.0, "HSE06": 35.9}, "polarisation_uC_per_cm2": {"r²SCAN+rVV10": 49.9, "r²SCAN": 47.2, "PBEsol": 49.9, "LDA": 51.8}, "steepest_slope_as_a_field_there_and_back_MV_per_cm": {"r²SCAN+rVV10": [8.4, 6.4], "r²SCAN": [8.2, 5.7], "PBEsol": [8.4, 6.0], "LDA": [8.2, 6.0]}, "reversed_state's_energy_meV_per_formula_unit": {"r²SCAN+rVV10": 18.3, "r²SCAN": 17.8, "PBEsol": 18.5, "LDA": 20.1}, "antipolar_shift_near_halfway_A": {"r²SCAN+rVV10": 0.01, "r²SCAN": 0.0, "PBEsol": 0.01, "LDA": 0.01}, "r²SCAN+rVV10": {"anions'_mean_travel_against_the_cations_A": 0.544, "effective_charge_of_an_anion_over_that_travel_e": -1.97, "images": {"charge_switched_uC_per_cm2": [0.0, 12.3, 28.2, 34.7, 42.6, 48.6, 50.4, 55.7, 62.3, 69.5, 76.3, 89.0, 99.8], "energy_meV_per_formula_unit": [0.0, 15.4, 32.4, 30.2, 25.4, 23.3, 23.5, 24.8, 29.9, 36.4, 39.2, 28.2, 18.3], "largest_force_left_eV_per_A": 0.03}}, "top": {"r²SCAN+rVV10": {"a_b_c_A": [5.264, 5.058, 5.104], "angles_deg": [90.3, 88.9, 90.0], "volume_per_cation_site_A3": 33.96, "by_element": {"Zn": {"coordination": 4.3, "bond_A": 2.038, "bader_charge_e": 1.37}, "Zr": {"coordination": 6.3, "bond_A": 2.13, "bader_charge_e": 2.69}, "O": {"coordination": 3.2, "bond_A": 2.13, "bader_charge_e": -1.34}}, "mean_anion_shifts_from_fluorite_A": {"tetragonal_along_a": 0.315, "polar_along_c": -0.138, "antipolar_along_c": 0.12}, "mean_stress_in_the_plane_GPa": -1.1}, "gap_eV": {"r²SCAN+rVV10": 4.16, "HSE06": 5.32}}}, "across the cation planes": {"motion": "The threefold oxygens go on through a plane of cations, by the Pbcm structure. That moves charge the opposite way to the other two routes.", "barrier_meV_per_formula_unit": {"r²SCAN+rVV10": 124.9, "r²SCAN": 137.0, "PBEsol": 129.1, "LDA": 125.8, "HSE06": 156.6}, "polarisation_uC_per_cm2": {"r²SCAN+rVV10": 65.9, "r²SCAN": 67.4, "PBEsol": 65.8, "LDA": 65.9}, "steepest_slope_as_a_field_there_and_back_MV_per_cm": {"r²SCAN+rVV10": [13.6, 13.5], "r²SCAN": [14.4, 14.3], "PBEsol": [14.1, 14.1], "LDA": [14.4, 14.4]}, "reversed_state's_energy_meV_per_formula_unit": {"r²SCAN+rVV10": 0.0, "r²SCAN": 0.0, "PBEsol": 0.0, "LDA": 0.0}, "r²SCAN+rVV10": {"anions'_mean_travel_against_the_cations_A": 0.71, "effective_charge_of_an_anion_over_that_travel_e": -2.0, "images": {"charge_switched_uC_per_cm2": [0.0, 8.7, 19.4, 32.9, 48.7, 65.9, 83.1, 98.8, 112.3, 123.1, 131.8], "energy_meV_per_formula_unit": [0.0, 8.0, 31.3, 69.2, 107.9, 124.7, 108.1, 69.6, 31.6, 8.1, 0.0], "largest_force_left_eV_per_A": 0.08}}, "top": {"r²SCAN+rVV10": {"a_b_c_A": [5.264, 5.058, 4.986], "volume_per_cation_site_A3": 33.19, "by_element": {"Zn": {"coordination": 4.9, "bond_A": 2.041, "bader_charge_e": 1.36}, "Zr": {"coordination": 6.1, "bond_A": 2.127, "bader_charge_e": 2.67}, "O": {"coordination": 3.1, "bond_A": 2.114, "bader_charge_e": -1.34}}, "mean_anion_shifts_from_fluorite_A": {"tetragonal_along_a": 0.353, "polar_along_c": 0.613, "antipolar_along_c": 0.613}, "mean_stress_in_the_plane_GPa": 0.8}, "gap_eV": {"r²SCAN+rVV10": 3.64, "HSE06": 4.8}}}}, "easiest_uniform_route": {"r²SCAN+rVV10": "by the tetragonal structure", "r²SCAN": "by the tetragonal structure", "PBEsol": "by the tetragonal structure", "LDA": "by the tetragonal structure", "HSE06": "by the tetragonal structure"}, "lowest_free_path_found": {"search": "PET-MAD relaxed 14 paths, towards 3 reversed states. The one that was kept, by its r²SCAN+rVV10 top, began as the route by the tetragonal structure, taken as a moving front. It has 3 high summits in PET-MAD, of which r²SCAN+rVV10 refined 1.", "barrier_meV_per_formula_unit": {"r²SCAN+rVV10": 26.8, "r²SCAN": 26.7, "PBEsol": 26.4, "LDA": 22.0, "HSE06": 26.5}, "r²SCAN+rVV10": {"barrier_eV_per_cell": 0.86, "barrier_over_the_lowest_uniform_one": 0.88, "rows_of_oxygen_at_the_top": {"under a fifth of the way": 0, "on their way": 8, "over four fifths of the way": 0}}, "top": {"r²SCAN+rVV10": {"a_b_c_A": [5.264, 5.058, 5.099], "angles_deg": [90.2, 90.6, 90.0], "volume_per_cation_site_A3": 33.94, "by_element": {"Zn": {"coordination": 3.9, "bond_A": 2.0, "bader_charge_e": 1.36}, "Zr": {"coordination": 6.4, "bond_A": 2.137, "bader_charge_e": 2.69}, "O": {"coordination": 3.2, "bond_A": 2.134, "bader_charge_e": -1.35}}, "mean_anion_shifts_from_fluorite_A": {"tetragonal_along_a": 0.305, "polar_along_c": 0.122, "antipolar_along_c": 0.096}, "mean_stress_in_the_plane_GPa": 0.0}, "gap_eV": {"r²SCAN+rVV10": 4.32, "HSE06": 5.47}}}, "changes": {"from": "ZrO2 with Zn on 3.12% of the cation sites and compensating vacancies on 1.56% of the O sites, stress-free", "the barrier to uniform reversal by the tetragonal structure, in meV per formula unit": {"r²SCAN+rVV10": 1.5, "r²SCAN": 1.1, "PBEsol": 1.5, "HSE06": 1.3, "methods_agree_on_the_sign": "too close to tell"}, "the barrier to uniform reversal with the layers changing roles, in meV per formula unit": {"r²SCAN+rVV10": 0.3, "r²SCAN": -0.4, "PBEsol": 0.2, "LDA": 0.8, "HSE06": -0.8, "methods_agree_on_the_sign": "too close to tell"}, "the barrier to uniform reversal across the cation planes, in meV per formula unit": {"r²SCAN+rVV10": 2.3, "r²SCAN": 2.9, "PBEsol": 2.2, "LDA": 1.9, "HSE06": 2.7, "methods_agree_on_the_sign": "too close to tell"}, "the barrier on the lowest free path found, in meV per formula unit": {"r²SCAN+rVV10": 2.0, "PBEsol": 2.2, "LDA": 2.8, "HSE06": 1.6, "methods_agree_on_the_sign": "too close to tell"}, "the polarisation that reverses by the tetragonal structure, in μC/cm²": {"r²SCAN+rVV10": 0.1, "r²SCAN": 0.0, "PBEsol": 0.0, "LDA": 0.0, "methods_agree_on_the_sign": "too close to tell"}, "the polarisation that reverses across the cation planes, in μC/cm²": {"r²SCAN+rVV10": -0.1, "r²SCAN": 0.1, "PBEsol": 0.0, "LDA": 0.0, "methods_agree_on_the_sign": "too close to tell"}}, "r²SCAN+rVV10_structure_at_the_top_by_the_tetragonal_structure": {"cell_A": [[10.527, 0.0, 0.0], [0.0, 10.117, 0.0], [0.041, 0.004, 10.194]], "fractional_positions": {"Zn": "0.0029 0.0178 0.0428", "Zr": "0.9909 0.0046 0.5280; 0.0047 0.2410 0.2727; 0.0091 0.2365 0.7833; 0.9910 0.5051 0.0275; 0.9946 0.4934 0.5152; 0.0058 0.7559 0.2680; 0.0203 0.7313 0.7602; 0.2562 0.0051 0.2730; 0.2586 0.0057 0.7816; 0.2425 0.2469 0.0263; 0.2371 0.2474 0.5290; 0.2504 0.5059 0.2757; 0.2624 0.5054 0.7813; 0.2385 0.7524 0.0255; 0.2451 0.7533 0.5214; 0.4948 0.0049 0.0270; 0.4891 0.0076 0.5264; 0.5035 0.2485 0.2753; 0.5070 0.2526 0.7757; 0.4904 0.5078 0.0311; 0.4892 0.5025 0.5221; 0.5058 0.7464 0.2805; 0.5142 0.7462 0.7764; 0.7554 0.0012 0.2702; 0.7437 0.0121 0.7652; 0.7457 0.2418 0.0220; 0.7427 0.2523 0.5191; 0.7550 0.5023 0.2755; 0.7624 0.5071 0.7751; 0.7406 0.7442 0.0337; 0.7510 0.7509 0.5256", "O": "0.1512 0.1310 0.1603; 0.1000 0.1180 0.4027; 0.1428 0.1123 0.6523; 0.1070 0.1098 0.9056; 0.0849 0.3666 0.1297; 0.1538 0.3680 0.3846; 0.0786 0.3521 0.6266; 0.1675 0.3527 0.8715; 0.1417 0.6224 0.1468; 0.0999 0.6213 0.3955; 0.1516 0.6171 0.6485; 0.1104 0.6073 0.8963; 0.0906 0.8684 0.1250; 0.1612 0.8626 0.3727; 0.0892 0.8559 0.6173; 0.1576 0.8529 0.8665; 0.3971 0.1356 0.1470; 0.3497 0.1346 0.3986; 0.3926 0.1386 0.6488; 0.3565 0.1372 0.8993; 0.3335 0.3948 0.1264; 0.4055 0.3903 0.3763; 0.3316 0.3935 0.6265; 0.4163 0.3964 0.8779; 0.3920 0.6391 0.1491; 0.3514 0.6331 0.3962; 0.4027 0.6380 0.6470; 0.3586 0.6401 0.8982; 0.3386 0.8944 0.1240; 0.4091 0.8880 0.3819; 0.3372 0.8939 0.6277; 0.4183 0.8935 0.8753; 0.6454 0.1150 0.1446; 0.5998 0.1186 0.3948; 0.6402 0.1277 0.6434; 0.6023 0.1192 0.8951; 0.5844 0.3591 0.1256; 0.6533 0.3659 0.3794; 0.5840 0.3694 0.6298; 0.6696 0.3591 0.8730; 0.6393 0.6158 0.1541; 0.6028 0.6216 0.4045; 0.6545 0.6294 0.6547; 0.6094 0.6174 0.9029; 0.5887 0.8622 0.1335; 0.6610 0.8636 0.3837; 0.5954 0.8766 0.6376; 0.6779 0.8655 0.8854; 0.8917 0.1372 0.1484; 0.8504 0.1273 0.3980; 0.8904 0.1332 0.6461; 0.8538 0.1203 0.8927; 0.8319 0.3931 0.1218; 0.9026 0.3809 0.3760; 0.8304 0.3930 0.6228; 0.9165 0.3919 0.8753; 0.8917 0.6313 0.1498; 0.8498 0.6280 0.3991; 0.9040 0.6240 0.6430; 0.8641 0.6544 0.8935; 0.8420 0.8819 0.1316; 0.9060 0.8812 0.3909; 0.8513 0.8772 0.6585"}}, "run_times": ["tighter r²SCAN+rVV10 relaxations of the phases in our DFT code, 6 runs (95 atoms): 47 to 92 s each on 8 vCPUs (AMD EPYC, AMD EPYC 9755).", "one route's r²SCAN+rVV10 relaxations and elastic bands in our DFT code, with starts and steps from PET-MAD, 3 runs (95 atoms): 842 to 899 s each on 8 vCPUs (AMD EPYC 9755).", "a search for paths with PET-MAD, and its r²SCAN+rVV10 saddles in our DFT code, 2 runs (95 atoms): 1,015 to 1,476 s each on 16 vCPUs (AMD EPYC 9755, Intel Xeon 6975P-C).", "r²SCAN+rVV10 single points in our DFT code, with a search for lower electronic states and Bader charges (95 atoms): 1,711 s on 8 vCPUs (AMD EPYC 9755).", "the phases, bands and saddle relaxed again in r²SCAN, in our DFT code, with steps from PET-MAD (95 atoms): 2,116 s on 8 vCPUs (AMD EPYC 9755).", "tighter r²SCAN relaxations of the phases in our DFT code (95 atoms): 215 s on 8 vCPUs (AMD EPYC 9755).", "r²SCAN single points in our DFT code, with a search for lower electronic states (95 atoms): 686 s on 8 vCPUs (AMD EPYC 9755).", "the phases, bands and saddle relaxed again in PBEsol, in our DFT code, with steps from PET-MAD (95 atoms): 1,283 s on 8 vCPUs (AMD EPYC 9755).", "tighter PBEsol relaxations of the phases in our DFT code (95 atoms): 176 s on 8 vCPUs (AMD EPYC 9755).", "PBEsol single points in our DFT code, with a search for lower electronic states (95 atoms): 154 s on 8 vCPUs (AMD EPYC 9755).", "the phases, bands and saddle relaxed again in LDA, in our DFT code, with steps from PET-MAD (95 atoms): 1,204 s on 8 vCPUs (AMD EPYC 9755).", "tighter LDA relaxations of the phases in our DFT code (95 atoms): 161 s on 8 vCPUs (AMD EPYC 9755).", "LDA single points in our DFT code, with a search for lower electronic states (95 atoms): 165 s on 8 vCPUs (AMD EPYC 9755).", "HSE06 single points in our DFT code, with a search for lower electronic states (95 atoms): 58 s on one H100.", "r²SCAN+rVV10 single points in our DFT code, with a search for lower electronic states and Berry phases (95 atoms): 1,818 s on 8 vCPUs (AMD EPYC 9755).", "r²SCAN single points in our DFT code, with a search for lower electronic states and Berry phases (95 atoms): 1,755 s on 8 vCPUs (AMD EPYC 9755).", "PBEsol single points in our DFT code, with a search for lower electronic states and Berry phases (95 atoms): 633 s on 8 vCPUs (AMD EPYC 9755).", "LDA single points in our DFT code, with a search for lower electronic states and Berry phases (95 atoms): 583 s on 8 vCPUs (AMD EPYC 9755)."]}